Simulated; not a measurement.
{"formula": "KFeF4", "space_group": "Cmcm", "property": "magnetic ordering temperature, exchange couplings and magnons", "method": {"name": "r²SCAN+U (U = 2.5 eV on Fe) fit to collinear orders' energies, with a classical Monte Carlo", "program": "The DFT code and UppASD 6.0.2", "known_error": "On oxides and fluorides with a U it was mostly too low, and came within a quarter of the measured ordering temperature for 7 of 9 in our first test but only 1 of 11 in a second, where it gave 0.1 to 2 times the measured one, and it was far too high for a ferromagnetic iodide."}, "notes": ["The couplings are from the energies of collinear orders, with the relaxed crystal held. 15 runs were made, in cells of up to 24 atoms. The k-meshes have 24 to 48 points.", "The Curie–Weiss temperature is much rougher than an ordering temperature, and can have the wrong sign where couplings compete.", "A coupling's neighbours are the number of such pairs that an atom of its first site has, on average.", "With the same couplings, quantum spins S would have mean-field and Curie–Weiss temperatures (S + 1)/S times as large as these classical ones.", "With a U the couplings and magnons may still be too strong. Classical spins order too low, which can hide that in the temperature.", "The remaining notes are on the crystal's structure and ground state.", "In our tests on five chlorides and bromides, the gap in r²SCAN with a U was up to 1.5 eV too narrow. We have tested no fluoride, whose gap may be several eV too narrow.", "r²SCAN+U can choose the wrong magnetic order, or give one to a crystal that really has none."], "caution": "Some of these results are doubtful; see the notes after them.", "structure": {"cell": {"a": 3.942, "b": 12.135, "c": 7.661}, "sites": [["K", "4c", 0, 0.2712, 0.25], ["Fe", "4a", 0, 0, 0], ["F", "4b", 0, 0.5, 0], ["F", "4c", 0, 0.0379, 0.25], ["F", "8f", 0, 0.1518, 0.5508]], "relaxed_in": "r²SCAN+U (U = 2.5 eV on Fe)", "starting_structure": "a calculated one from the Materials Project"}, "values": {"neel_temperature_K": 151, "mean_field_temperature_K": 372, "curie_weiss_temperature_K": -381, "model_keeps_the_order": true, "magnon_bandwidth_meV": 38, "fastest_magnon_speed_km_per_s": 17, "mean_spins_with_what_they_induce_μB": {"Fe": 5.0}, "chief_couplings": [{"pair": "Fe–Fe", "distance_Å": 3.83, "neighbours": 2, "spins": "opposed", "J_meV": -21.4}, {"pair": "Fe–Fe", "distance_Å": 3.94, "neighbours": 2, "spins": "opposed", "J_meV": -27.2}, {"pair": "Fe–Fe", "distance_Å": 5.5, "neighbours": 4, "spins": "parallel", "J_meV": -0.19}, {"pair": "Fe–Fe", "distance_Å": 6.38, "neighbours": 4, "spins": "half opposed", "J_meV": -0.03}, {"pair": "Fe–Fe", "distance_Å": 7.66, "neighbours": 2, "spins": "parallel", "J_meV": -0.2}]}, "measured": ["Measured on KFeF4 (phase not stated): Curie-Weiss temperature -250 K (approximate value).", "Measured: Néel temperature 137 K."], "ground_state": {"method": "r²SCAN+U", "program": "dft", "energy_above_hull_meV_per_atom": 0, "magnetic_order": "antiferromagnetic"}, "notes_on_the_results": {"notes": ["They are fitted to E = −Σ J e·e over pairs of unit vectors, so a positive J favours parallel spins. There are 6 couplings, out to 7.7 Å, which take in those of longer bonds. Of the couplings, 1 is too small to tell from none, and taken as none. The fit misses the energies by 0.01 meV per spin, where those energies span 97 meV per spin.", "All of one atom's couplings add up to: Fe +96.1 meV. In such a sum each counts as positive where it favours this order. In the model, parallel spins lie 97 meV per spin above this order, with the structure held.", "In the model this order is stable against every small turn, so no spiral, canting or other order lies lower.", "In one direction its order has next to no stiffness, since its layers or chains are hardly coupled or since couplings cancel, and a lone layer or chain of such spins never quite orders. So the Monte Carlo's figure is only an estimate: the temperature at which the order spreads across the finite sample that was simulated, or across one of its layers. Whether and where the real crystal orders would depend on its anisotropy and on quantum fluctuations, which are left out.", "The magnons are from linear spin-wave theory without anisotropy. The long waves' speed in the slowest direction couldn't be settled."]}, "run_times": {"this_property": ["r²SCAN+U single point, 15 runs (spin-polarised): from 16 s (12 atoms, 48 k-points) to 48 s (24 atoms, 24 k-points) on 4 vCPUs (AMD EPYC), summing to 6.8 min.", "UppASD, classical Heisenberg Monte Carlo temperature scan with the model's ground state and spin waves (4 spins and 28 couplings per cell, supercells of some thousands of spins): 27 s on 16 vCPUs (Intel Xeon).", "Together these used 35 vCPU-minutes."]}}